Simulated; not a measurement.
{"formula": "CoNiP", "space_group": "F-43m", "property": "orbital make-up of the electronic states", "method": {"name": "r²SCAN, with Löwdin's projections of the states", "program": "our DFT code", "known_error": "In our tests on 61 crystals, our DFT code and VASP agreed within 0.05 eV on a centre and 1 point on a share nine times in ten, but another choice of orbitals often changes a share by 10 to 60% of itself, and typically moves a centre by 0.1 eV, or by 0.3 for an early metal's d and 0.7 for a metal's p."}, "notes": ["Our DFT code projects the states on free atoms' orbitals, made orthogonal by Löwdin's method, and our own script averages over energy, so counts and shares are approximate.", "A shell's centre is the mean energy of the middle 80% of its filled states, over all its element's atoms, and its marks are the means around their 10% and 90% points. Its count includes its share of the bonds, so a formally empty shell has one too.", "Energies are from the Fermi level, and states are counted down to −12 eV, or −17 for P 3p. A shell may have gaps between its marks, so its centre is a mean and needn't be a level. Weight in a distant band can pull a mark far out, and the centre too.", "Densities of states are of both spins, and are converged to about 5%, except beside narrow peaks and in dips. Those at the Fermi level are averaged over about 0.1 eV, so beside a steep edge they take in its tail.", "The rest of the states lies in shells that aren't named, such as most elements' outer s, or in no orbital, as between the atoms. Most metals' empty p shells aren't projected on, so their neighbours' counts and shares take in part of that weight.", "The remaining notes are on the crystal's structure and ground state.", "r²SCAN can give a metal moments that are too large, or that the real one lacks, and can choose the wrong order."], "structure": {"cell": {"a": 5.162}, "sites": [["Co", "4a", 0, 0, 0], ["Ni", "4b", 0.5, 0.5, 0.5], ["P", "4c", 0.25, 0.25, 0.25]], "relaxed_in": "r²SCAN", "starting_structure": "a calculated one from the Alexandria database"}, "values": {"filled_shells": {"Co 3d": {"electrons_per_atom": 7.9, "centre_eV": -2.29, "lower_mark_eV": -4.9, "upper_mark_eV": -0.9}, "Ni 3d": {"electrons_per_atom": 8.8, "centre_eV": -2.8, "lower_mark_eV": -5.0, "upper_mark_eV": -1.4}, "P 3p": {"electrons_per_atom": 3.8, "centre_eV": -5.89, "lower_mark_eV": -7.5, "upper_mark_eV": -3.1}}, "states_at_the_fermi_level_per_eV_per_atom": 0.41, "mean_states_per_eV_per_atom_in_ranges_from_the_fermi_level": {"−1.5 to 0 eV": 0.78, "−0.3 to 0 eV": 0.37, "0 to 0.3 eV": 0.52, "0 to 1.5 eV": 0.6}, "shares_at_the_fermi_level_percent": {"Co 3d": 42, "Ni 3d": 29, "P 3p": 18, "the rest": 10}, "states_at_the_fermi_level_per_eV_per_atom_of_its_element": {"Co 3d": 0.52, "Ni 3d": 0.35, "P 3p": 0.23}}, "ground_state": {"method": "r²SCAN", "program": "our DFT code", "energy_above_hull_meV_per_atom": 0, "magnetic_order": "antiferromagnetic"}, "notes_on_the_results": {"notes": ["Within 1.5 eV of the Fermi level the density of states, per eV and atom and averaged over about 0.1 eV, is highest (1.50) at the lower end of that range. Within 1.5 eV of the Fermi level it is lowest (0.32) at −0.50 eV."]}, "run_times": {"this_property": ["Our DFT code, r²SCAN single point with density of states (6 atoms, 700 k-points, 4,212-point k-mesh for the density of states, spin-polarised): 1.7 min on 16 vCPUs (AMD EPYC)."]}}